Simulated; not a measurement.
{"formula": "La3WN5", "space_group": "I4/mcm", "property": "infrared spectrum", "method": {"name": "r²SCAN, from the harmonic vibrations at Γ and the Born charges", "program": "dft", "known_error": "In our tests of r²SCAN on 200 measured infrared and Raman lines of 41 crystals, half of the frequencies were within 1.6% and nine in ten within 7%, soft ones worst, but no intensity was compared with a measurement."}, "notes": ["By symmetry, the optical modes are 3A1g + 2B1g + 4B2g + 6Eg, seen in Raman spectra alone; 5A2u + 8Eu, seen in infrared spectra alone; and 2A1u + 3A2g + 3B1u + B2u, seen in neither.", "Only a few kinds of bond are examined in naming a mode's motion, so it may also stretch others.", "The lines are at their harmonic, transverse frequencies, and a negative one is imaginary. Stability away from Γ wasn't calculated. Intensities are areas, averaged over directions and for a mole of the formula as it's written. A relative one has the largest as 100, and is null where symmetry forbids the line. Brackets give the direction of the field that is absorbed. Only the main shares of the kinetic energy are given.", "The values leave out spin–orbit coupling."], "caution": "Some of these results are doubtful; see the notes after them.", "values": {"infrared_active_lines": 13, "strongest_line_cm-1": null, "as_calculated_for_the_unstable_structure": {"strongest_line_cm-1": 795, "its_intensity_km_per_mol": 3510, "total_intensity_km_per_mol": 14916, "highest_polar_longitudinal_frequency_cm-1": 857, "lines": [{"frequency_cm-1": -117, "symmetry": "A2u (∥ c)", "relative_intensity": 27, "raman_active": false, "kinetic_energy": "La 56%, N 41%", "motion": "stretches La–N"}, {"frequency_cm-1": -25, "symmetry": "A2g", "relative_intensity": null, "raman_active": false, "kinetic_energy": "La 89%"}, {"frequency_cm-1": 59, "symmetry": "B1g", "relative_intensity": null, "raman_active": true, "kinetic_energy": "La 100%"}, {"frequency_cm-1": 84, "symmetry": "Eg", "relative_intensity": null, "raman_active": true, "kinetic_energy": "La 80%, W 18%"}, {"frequency_cm-1": 85, "symmetry": "Eu (⊥ c)", "relative_intensity": 0, "raman_active": false, "kinetic_energy": "La 74%, N 25%"}, {"frequency_cm-1": 98, "symmetry": "Eu (⊥ c)", "relative_intensity": 59, "raman_active": false, "kinetic_energy": "La 47%, W 28%, N 25%"}, {"frequency_cm-1": 101, "symmetry": "Eg", "relative_intensity": null, "raman_active": true, "kinetic_energy": "La 55%, W 37%"}, {"frequency_cm-1": 118, "symmetry": "A2g", "relative_intensity": null, "raman_active": false, "kinetic_energy": "La 56%, N 44%"}, {"frequency_cm-1": 124, "symmetry": "B1u", "relative_intensity": null, "raman_active": false, "kinetic_energy": "La 100%"}, {"frequency_cm-1": 133, "symmetry": "A1g", "relative_intensity": null, "raman_active": true, "kinetic_energy": "La 100%"}, {"frequency_cm-1": 134, "symmetry": "B2g", "relative_intensity": null, "raman_active": true, "kinetic_energy": "W 59%, La 33%", "motion": "shifts WN₄ groups"}, {"frequency_cm-1": 136, "symmetry": "Eu (⊥ c)", "relative_intensity": 5, "raman_active": false, "kinetic_energy": "N 60%, La 40%", "motion": "turns WN₄ groups"}, {"frequency_cm-1": 141, "symmetry": "B2u", "relative_intensity": null, "raman_active": false, "kinetic_energy": "N 100%", "motion": "turns WN₄ groups"}, {"frequency_cm-1": 150, "symmetry": "Eg", "relative_intensity": null, "raman_active": true, "kinetic_energy": "La 58%, N 23%, W 19%"}, {"frequency_cm-1": 153, "symmetry": "Eu (⊥ c)", "relative_intensity": 2, "raman_active": false, "kinetic_energy": "La 68%, N 25%"}, {"frequency_cm-1": 169, "symmetry": "A1u", "relative_intensity": null, "raman_active": false, "kinetic_energy": "N 100%", "motion": "stretches La–N"}, {"frequency_cm-1": 174, "symmetry": "A2u (∥ c)", "relative_intensity": 3, "raman_active": false, "kinetic_energy": "W 44%, N 29%, La 28%", "motion": "shifts WN₄ groups"}, {"frequency_cm-1": 216, "symmetry": "A2u (∥ c)", "relative_intensity": 39, "raman_active": false, "kinetic_energy": "La 52%, N 48%"}, {"frequency_cm-1": 220, "symmetry": "B2g", "relative_intensity": null, "raman_active": true, "kinetic_energy": "La 66%, W 27%"}, {"frequency_cm-1": 221, "symmetry": "Eg", "relative_intensity": null, "raman_active": true, "kinetic_energy": "N 90%", "motion": "turns WN₄ groups"}, {"frequency_cm-1": 241, "symmetry": "A2g", "relative_intensity": null, "raman_active": false, "kinetic_energy": "La 55%, N 45%"}, {"frequency_cm-1": 270, "symmetry": "Eu (⊥ c)", "relative_intensity": 78, "raman_active": false, "kinetic_energy": "N 78%, W 21%", "motion": "stretches La–N"}, {"frequency_cm-1": 289, "symmetry": "Eu (⊥ c)", "relative_intensity": 14, "raman_active": false, "kinetic_energy": "N 88%", "motion": "stretches La–N"}, {"frequency_cm-1": 306, "symmetry": "B1g", "relative_intensity": null, "raman_active": true, "kinetic_energy": "N 100%", "motion": "bends WN₄ groups"}, {"frequency_cm-1": 336, "symmetry": "A2u (∥ c)", "relative_intensity": 5, "raman_active": false, "kinetic_energy": "N 81%, W 17%", "motion": "bends WN₄ groups"}, {"frequency_cm-1": 344, "symmetry": "B1u", "relative_intensity": null, "raman_active": false, "kinetic_energy": "N 100%", "motion": "bends WN₄ groups"}, {"frequency_cm-1": 353, "symmetry": "Eg", "relative_intensity": null, "raman_active": true, "kinetic_energy": "N 87%", "motion": "bends WN₄ groups"}, {"frequency_cm-1": 422, "symmetry": "A1u", "relative_intensity": null, "raman_active": false, "kinetic_energy": "N 100%", "motion": "bends WN₄ groups"}, {"frequency_cm-1": 430, "symmetry": "B2g", "relative_intensity": null, "raman_active": true, "kinetic_energy": "N 92%", "motion": "bends WN₄ groups"}, {"frequency_cm-1": 446, "symmetry": "Eu (⊥ c)", "relative_intensity": 3, "raman_active": false, "kinetic_energy": "N 95%", "motion": "stretches La–N"}, {"frequency_cm-1": 448, "symmetry": "A1g", "relative_intensity": null, "raman_active": true, "kinetic_energy": "N 100%", "motion": "bends WN₄ groups"}, {"frequency_cm-1": 759, "symmetry": "Eg", "relative_intensity": null, "raman_active": true, "kinetic_energy": "N 90%", "motion": "stretches W–N antisymmetrically"}, {"frequency_cm-1": 765, "symmetry": "A2u (∥ c)", "relative_intensity": 90, "raman_active": false, "kinetic_energy": "N 91%", "motion": "stretches W–N antisymmetrically"}, {"frequency_cm-1": 779, "symmetry": "B2g", "relative_intensity": null, "raman_active": true, "kinetic_energy": "N 92%", "motion": "stretches W–N antisymmetrically"}, {"frequency_cm-1": 795, "symmetry": "Eu (⊥ c)", "relative_intensity": 100, "raman_active": false, "kinetic_energy": "N 93%", "motion": "stretches W–N antisymmetrically"}, {"frequency_cm-1": 942, "symmetry": "B1u", "relative_intensity": null, "raman_active": false, "kinetic_energy": "N 100%", "motion": "stretches W–N symmetrically"}, {"frequency_cm-1": 946, "symmetry": "A1g", "relative_intensity": null, "raman_active": true, "kinetic_energy": "N 100%", "motion": "stretches W–N symmetrically"}]}}, "structure": {"cell": {"a": 6.953, "c": 11.781}, "sites": [["La", "4a", 0, 0, 0.25], ["La", "8h", 0.1793, 0.6793, 0], ["W", "4b", 0, 0.5, 0.25], ["N", "4c", 0, 0, 0], ["N", "16l", 0.1493, 0.6493, 0.3462]], "relaxed_in": "r²SCAN", "starting_structure": "a calculated one from the Open Quantum Materials Database"}, "ground_state": {"method": "r²SCAN", "program": "dft", "energy_above_hull_meV_per_atom": 26, "magnetic_order": "none"}, "notes_on_the_results": {"notes": ["The second strongest line, at 765 cm⁻¹, is 90% as strong as the strongest, so a small error could make them change places. No line or strength counts as a value, since the structure is unstable.", "The Born charges, as means over directions and each element's atoms, are 4.32 for La, 3.60 for W and −3.31 for N. A line's dipole needn't follow from the mean Born charges, since their principal values run from −5.05 to −1.91 for N.", "An imaginary frequency means that in r²SCAN the crystal would distort along that vibration. Moving the atoms along the vibration at 117i cm⁻¹ would lower the space group to I4cm.", "The remaining notes are on the crystal's structure and ground state.", "The crystal lies 26 meV per atom above another structure of this formula, one from our own calculations in space group P6_3mc.", "At its size, the gap in r²SCAN is typically 20 to 40% too narrow, by our tests, and can be under half the real one."]}, "run_times": {"this_property": ["r²SCAN DFPT Γ-point phonons, permittivity and Born charges with their ground state (18 atoms, 75 k-points, further k-points of its own for the field's response): 65 s on 16 vCPUs (AMD EPYC)."]}}